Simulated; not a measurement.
{"formula": "RhBi2", "space_group": "P2_1/c", "property": "orbital make-up of the electronic states", "method": {"name": "r²SCAN, with Löwdin's projections of the states", "program": "our DFT code", "known_error": "In our tests on 61 crystals, our DFT code and VASP agreed within 0.05 eV on a centre and 1 point on a share nine times in ten, but another choice of orbitals often changes a share by 10 to 60% of itself, and typically moves a centre by 0.1 eV, or by 0.3 for an early metal's d and 0.7 for a metal's p."}, "notes": ["Our DFT code projects the states on free atoms' orbitals, made orthogonal by Löwdin's method, and our own script averages over energy, so counts and shares are approximate.", "A shell's centre is the mean energy of the middle 80% of its filled states, over all its element's atoms, and its marks are the means around their 10% and 90% points. Its count includes its share of the bonds, so a formally empty shell has one too.", "Energies are from the Fermi level, and states are counted down to −12 eV, or −17 for Bi 6s and Bi 6p. A shell may have gaps between its marks, so its centre is a mean and needn't be a level. Weight in a distant band can pull a mark far out, and the centre too.", "Densities of states are of both spins, and are converged to about 5%, except beside narrow peaks and in dips. Those at the Fermi level are averaged over about 0.1 eV, so beside a steep edge they take in its tail.", "The rest of the states lies in shells that aren't named, such as most elements' outer s, or in no orbital, as between the atoms. Most metals' empty p shells aren't projected on, so their neighbours' counts and shares take in part of that weight.", "These states are calculated without spin–orbit coupling, which would split Bi 6p."], "structure": {"cell": {"a": 6.95, "b": 6.859, "c": 7.005, "beta": 117.03}, "sites": [["Rh", "4e", 0.2289, -0.0009, 0.2148], ["Bi", "4e", 0.1532, 0.1419, 0.8294], ["Bi", "4e", 0.3532, 0.6406, 0.1284]], "relaxed_in": "r²SCAN", "starting_structure": "a measured one from the Crystallography Open Database"}, "values": {"filled_shells": {"Rh 4d": {"electrons_per_atom": 8.4, "centre_eV": -2.56, "lower_mark_eV": -4.2, "upper_mark_eV": -1.3}, "Bi 6s": {"electrons_per_atom": 1.8, "centre_eV": -11.06, "lower_mark_eV": -12.4, "upper_mark_eV": -7.3}, "Bi 6p": {"electrons_per_atom": 3.1, "centre_eV": -2.98, "lower_mark_eV": -5.9, "upper_mark_eV": -0.7}}, "states_at_the_fermi_level_per_eV_per_atom": 0.17, "mean_states_per_eV_per_atom_in_ranges_from_the_fermi_level": {"−1.5 to 0 eV": 0.66, "−0.3 to 0 eV": 0.21, "0 to 0.3 eV": 0.29, "0 to 1.5 eV": 0.43}, "shares_at_the_fermi_level_percent": {"Bi 6p": 56, "Rh 4d": 33, "Bi 6s": 8, "the rest": 4}, "states_at_the_fermi_level_per_eV_per_atom_of_its_element": {"Rh 4d": 0.17, "Bi 6s": 0.019, "Bi 6p": 0.15}}, "ground_state": {"method": "r²SCAN", "program": "our DFT code", "energy_above_hull_meV_per_atom": 0, "magnetic_order": "none"}, "notes_on_the_results": {"notes": ["Within 1.5 eV of the Fermi level the density of states, per eV and atom and averaged over about 0.1 eV, is highest (1.21) at −1.25 eV. Within 1.5 eV of the Fermi level it is lowest (0.16) at −0.05 eV.", "The remaining notes are on the crystal's structure and ground state.", "Spin–orbit coupling takes the ground state's density of states at the Fermi level from 0.17 to 0.11 per eV per atom."]}, "run_times": {"this_property": ["Our DFT code, r²SCAN single point with density of states (12 atoms, 180 k-points, 1,210-point k-mesh for the density of states): 78 s on 16 vCPUs (AMD EPYC)."]}}